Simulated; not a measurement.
{"title": "SiH₃* + H* → SiH₄(g), at two neighbouring top atoms (Ga–SiH₃ and Ga–H) on otherwise H-covered GaN(0001)", "sort": "recombinative desorption", "process": "epitaxy on GaN from the vapour, or its doping, pretreatment or contamination", "equation": "SiH₃* + H* → SiH₄(g)", "surface": "H-covered GaN(0001): the face that ends in Ga. Three top atoms in four bear H, except at the reacting site. The site is two neighbouring top atoms (Ga and Ga), of which the first bears SiH₃ and the second H. In the equation, * marks a group on the surface.", "series": [{"series": "recombinative desorption, as the reaction changes (crystal: GaN; face: (0001); cover of the other sites: H; site: two neighbouring top atoms)", "what_changes": "the reaction", "here": "SiH₃* + H* → SiH₄(g), at two neighbouring top atoms (Ga–SiH₃ and Ga–H), with one top atom in four uncovered"}, {"series": "recombinative desorption, as the crystal changes (reaction: SiH₃* + H* → SiH₄(g); face: (0001); cover of the other sites: H; site: two neighbouring top atoms)", "what_changes": "the crystal", "here": "GaN, at two neighbouring top atoms (Ga–SiH₃ and Ga–H), with one top atom in four uncovered"}, {"series": "recombinative desorption, as the face changes (reaction: SiH₃* + H* → SiH₄(g); crystal: GaN; cover of the other sites: H)", "what_changes": "the face", "here": "(0001), at two neighbouring top atoms (Ga–SiH₃ and Ga–H), with one top atom in four uncovered"}], "method": {"slab": "The slab has 8 atomic layers, and was built at the bulk's r²SCAN+rVV10 lattice constants. Its lowest two layers are held, as is the underside's ending of H on three dangling bonds in four and BF₃ on the fourth. The top's reconstruction and cover were chosen, and weren't tested against others. For this record DFT relaxed all but the 45 held atoms of the slab's 129 (Ga₄₈B₃SiN₄₈H₂₀F₉), in a periodic cell of 11.01 by 11.01 Å at 120° (1.05 nm²) that is 27.5 Å high.", "dft": "Plane-wave PAW DFT in our DFT code, with a cutoff of 570 eV (around which the plane waves fade out), a 2×2 mesh of k-points shifted from Γ by 0.5 and 0.5 of a step, Gaussian smearing of 0.02 eV and a dipole correction. Each gas is one molecule in a box, at the same cutoff. Structures were converged on r²SCAN+rVV10's own forces, to 0.03 eV/Å unless a doubt says otherwise, by our optimiser, in which a learned potential only chooses the next point. Each energy is then a single point with a search for lower electronic states, magnetic ones included. The values in HSE06-D3(BJ), rev-vdW-DF2 and RPBE are such single points on r²SCAN+rVV10's structures, and not those methods' own minima or saddles. RPBE has no dispersion term, so can put a state that dispersion binds, as it does a large adsorbed molecule, far too high.", "search": "Paths were searched with the potential PET-MAD (PET-MAD-S 1.6, learned from r²SCAN without spin), with D3(BJ) added. From 1 choice of reacting atoms it relaxed 283 poses with the bonds half made, tried to climb from 3 of them to saddles, and drove the bonds from 30 other starts, and found 31 paths, repeats included. One of the lowest paths was then tried in DFT. Each saddle has a negative curvature in DFT, and was followed down on both sides. A lower path, or another reaction altogether, may exist.", "zero_point_terms": "They are harmonic, from the vibrations of 12 atoms at and around the reacting bonds, with all the others held. Each is for r²SCAN+rVV10's own states, and needn't suit a method whose value is between others."}, "known_errors": ["This sort of step missed our check against measurements. Against 6 measured barriers to the desorption of H₂ from Si, Ge and diamond, and of HCl and HBr from Ge, with zero-point terms added and the lowest of our mechanisms for each, r²SCAN+rVV10 was off by 0.33 eV on average (15% of their mean size), and too high in 4. On the same structures the error was 0.34 eV (15%) in HSE06-D3(BJ), 0.43 eV (19%) in rev-vdW-DF2, 0.49 eV (21%) in RPBE. Of 8 differences over 0.3 eV between those cases, r²SCAN+rVV10 had the right sign in 8, and was off by 0.63 eV (39%) on average. Most of the references rest on desorption peaks with an assumed prefactor, and are uncertain by about 15%. The largest misses, on diamond, are each for one mechanism. ", "In 94 random steps of this kind, a second search with two to four times the tries found a path more than 0.1 eV lower, or one with no barrier, in 6, where barriers averaged 1.0 eV. Six slower ones hadn't ended, and neither search can find a mechanism that wasn't among its routes.", "On our structures, mostly of non-metals, VASP's single points repeated 133 of r²SCAN+rVV10's barriers to 0.008 eV on average (1% of their mean size), and 159 reaction energies to 0.012 eV (1%). A finer k-mesh moved such values by under 0.01 eV on average (under 1%), and by 0.17 eV at most.", "Energies are electronic ones, extrapolated to no smearing, with no zero-point, thermal or entropy terms and no spin–orbit coupling. They hold for this slab and coverage, and the slab's size wasn't varied for this case."], "doubts": ["Some of these results are doubtful; see the notes after them."], "reacting_bonds": {"site_and_mechanism": "the two groups join and leave", "bonds_to_form": ["Si126–H125"], "bonds_to_break": ["Ga6–Si126", "Ga3–H125"]}, "outcome": "One saddle was found on the path. The path's largest rise is from the surface before the step to the products apart.", "values": [{"quantity": "barrier, for a later part of the step", "definition": "The energy of the saddle less that of the surface before the step. The path itself starts 0.05 eV above the latter, and no barrier between those two was calculated.", "eV": {"r²SCAN+rVV10": 2.33, "HSE06-D3(BJ)": 2.51, "rev-vdW-DF2": 2.27, "RPBE": 2.25}, "agreement": "The slab's 3 methods with dispersion span 0.24 eV, or 10% of r²SCAN+rVV10's value.", "zero_point_term_to_add_eV": {"r²SCAN+rVV10": -0.05}}, {"quantity": "reverse barrier, for a part of the step", "definition": "The energy of the saddle less that of the path's end.", "eV": {"r²SCAN+rVV10": 0.22, "HSE06-D3(BJ)": 0.2, "rev-vdW-DF2": 0.24, "RPBE": 0.34}, "agreement": "The slab's 3 methods with dispersion span 0.04 eV, or 18% of r²SCAN+rVV10's value.", "zero_point_term_to_add_eV": {"r²SCAN+rVV10": -0.04}}, {"quantity": "largest rise", "definition": "Each method's own largest rise from one state to a later one, between the reactants and the products, among the states that it calculated. In r²SCAN+rVV10 it's from the surface before the step to the products apart.", "eV": {"r²SCAN+rVV10": 2.57, "HSE06-D3(BJ)": 2.85, "rev-vdW-DF2": 2.4, "RPBE": 2.25}, "agreement": "The slab's 3 methods with dispersion span 0.45 eV, or 18% of r²SCAN+rVV10's value.", "zero_point_term_to_add_eV": {"r²SCAN+rVV10": -0.05}}, {"quantity": "reaction energy", "definition": "The energy of the products apart less that of the surface before the step. It's negative where the step releases energy. The surface after is the lowest of 2 relaxed forms.", "eV": {"r²SCAN+rVV10": 2.57, "HSE06-D3(BJ)": 2.85, "rev-vdW-DF2": 2.4, "RPBE": 1.81}, "agreement": "The slab's 3 methods with dispersion agree on the sign, and span 0.45 eV, or 18% of r²SCAN+rVV10's value. RPBE, without dispersion, has the same sign as r²SCAN+rVV10.", "zero_point_term_to_add_eV": {"r²SCAN+rVV10": -0.05}}, {"quantity": "reaction energy before anything leaves", "definition": "The energy of the path's end less that of the surface before the step.", "eV": {"r²SCAN+rVV10": 2.12, "HSE06-D3(BJ)": 2.31, "rev-vdW-DF2": 2.03, "RPBE": 1.91}, "agreement": "The slab's 3 methods with dispersion agree on the sign, and span 0.28 eV, or 13% of r²SCAN+rVV10's value. RPBE, without dispersion, has the same sign as r²SCAN+rVV10.", "zero_point_term_to_add_eV": {"r²SCAN+rVV10": -0.01}}, {"quantity": "desorption energy of what leaves", "definition": "The energy of the products apart less that of the path's end. It includes the surface's relaxation afterwards, and no barrier to it was searched for.", "eV": {"r²SCAN+rVV10": 0.46, "HSE06-D3(BJ)": 0.54, "rev-vdW-DF2": 0.36, "RPBE": -0.1}, "agreement": "The slab's 3 methods with dispersion agree on the sign, and span 0.18 eV, or 39% of r²SCAN+rVV10's value. RPBE, without dispersion, has the opposite sign to r²SCAN+rVV10.", "zero_point_term_to_add_eV": {"r²SCAN+rVV10": -0.04}}], "notes": ["No rate is given, since the barrier or the vibrations that were calculated don't support one."], "states": {"about": "All of these are r²SCAN+rVV10's, unless a key names another method. An atom's number is its place in the cell, and a bonded neighbour is any atom within about 1.3 times the sum of the covalent radii, which at a saddle can be a mere contact. Energies count from the surface before the step, with any arriving gas far away. An imaginary wavenumber is from DFT's curvature along a direction that the optimiser's model gave, so its size is a lower limit. Stiff vibrations are the harmonic ones above 1300 cm⁻¹, of the atoms around the reacting bonds alone. Atoms' moments are Hirshfeld's. A slab's gap and edges are those of the whole thin slab at its k-points, surface states and underside included, so they aren't the material's own. Those points omit Γ, so they can overstate even the slab's gap, and serve only to compare states. Where a molecule has no bound empty level, its LUMO is a state of its box. The dipole is the whole cell's, and is positive where its positive end is on top.", "in_order": [{"state": "the surface before the step", "is": "a minimum", "energy_eV": 0.0, "lengths_Å": {"Si126–H125": 3.02, "Ga6–Si126": 2.4, "Ga3–H125": 1.55}, "stiff_vibrations_per_cm": [1996, 2012, 2229, 2240], "bonded_neighbours_Å": {"Ga3": "H125 1.55, N17 1.96, N15 1.98, N13 1.98", "Ga6": "N17 1.97, N20 1.99, N16 2.00, Si126 2.40", "H125": "Ga3 1.55", "Si126": "H127 1.48, H128 1.48, H129 1.52, Ga6 2.40"}, "bader_charges_e": {"Ga3": 1.49, "Ga6": 1.21, "H125": -0.37, "Si126": 1.96}, "gap_eV": {"r²SCAN+rVV10": 3.15, "HSE06-D3(BJ)": 3.93}, "band_edges_from_the_vacuum_eV": {"r²SCAN+rVV10": {"highest_filled": -6.96, "lowest_empty": -3.81}, "HSE06-D3(BJ)": {"highest_filled": -7.38, "lowest_empty": -3.45}}, "dipole_e_Å": 0.7}, {"state": "the path's start", "is": "a minimum", "energy_eV": 0.05, "lengths_Å": {"Si126–H125": 2.94, "Ga6–Si126": 3.25, "Ga3–H125": 1.55}, "other_bonds_since_the_reactants": "Ga1–Si126 formed"}, {"state": "the saddle", "is": "a saddle", "energy_eV": 2.33, "lengths_Å": {"Si126–H125": 1.54, "Ga6–Si126": 3.14, "Ga3–H125": 2.16}, "angles_deg": {"Ga6–Si126–H125": 79, "Ga3–H125–Si126": 143}, "imaginary_wavenumber_per_cm": 231, "stiff_vibrations_per_cm": [1691, 1929, 2210, 2250], "bonded_neighbours_Å": {"Ga3": "N13 1.97, N15 1.98, N17 2.00", "Ga6": "N16 1.88, N17 1.89, N20 1.91, H128 1.89", "H125": "Si126 1.54", "Si126": "H127 1.48, H129 1.48, H125 1.54, H128 1.54"}, "bader_charges_e": {"Ga3": 1.19, "Ga6": 1.61, "H125": -0.67, "Si126": 2.61}, "moments_muB": {"cell": 0.0, "Ga1": 0.45, "Ga3": -0.41}, "gap_eV": {"r²SCAN+rVV10": 1.07, "HSE06-D3(BJ)": 1.54}, "dipole_e_Å": 0.97, "other_bonds_since_the_reactants": "Ga6–H128 formed"}, {"state": "the path's end", "is": "a minimum", "energy_eV": 2.12, "lengths_Å": {"Si126–H125": 1.47, "Ga6–Si126": 3.35, "Ga3–H125": 3.46}, "stiff_vibrations_per_cm": [2098, 2244, 2280, 2294], "bonded_neighbours_Å": {"Ga3": "N13 1.96, N17 2.00, N15 2.01", "Ga6": "H128 1.87, N16 1.88, N17 1.89, N20 1.91", "H125": "Si126 1.47", "Si126": "H125 1.47, H127 1.47, H129 1.48, H128 1.52"}, "bader_charges_e": {"Ga3": 1.11, "Ga6": 1.61, "H125": -0.68, "Si126": 2.75}, "moments_muB": {"cell": 0.0, "Ga3": -0.5, "Ga1": 0.49}, "gap_eV": {"r²SCAN+rVV10": 1.32, "HSE06-D3(BJ)": 1.8}, "dipole_e_Å": 1.06, "other_bonds_since_the_reactants": "Ga6–H128 formed"}, {"state": "the surface after the step", "is": "a minimum", "bonded_neighbours_Å": {"Ga3": "N17 1.97, N13 1.99, N15 2.01", "Ga6": "N17 1.97, N16 1.99, N20 2.01"}, "bader_charges_e": {"Ga3": 1.12, "Ga6": 1.12}, "moments_muB": {"cell": 0.0, "Ga3": -0.51, "Ga6": 0.51}, "gap_eV": {"r²SCAN+rVV10": 1.36, "HSE06-D3(BJ)": 1.85}, "band_edges_from_the_vacuum_eV": {"r²SCAN+rVV10": {"highest_filled": -5.29, "lowest_empty": -3.93}, "HSE06-D3(BJ)": {"highest_filled": -5.46, "lowest_empty": -3.61}}, "dipole_e_Å": 0.69}, {"state": "the leaving gas", "is": "a molecule of SiH₄", "lengths_Å": {"Si126–H125": 1.48}, "stiff_vibrations_per_cm": [2237, 2242, 2242, 2243], "bonded_neighbours_Å": {"H125": "Si126 1.48", "Si126": "H127 1.48, H128 1.48, H129 1.48, H125 1.48"}, "bader_charges_e": {"H125": -0.69, "Si126": 2.77}, "homo_lumo_gap_eV": {"r²SCAN+rVV10": 8.81, "HSE06-D3(BJ)": 9.02}}]}, "structures": {"about": "Positions in Å of the reacting groups and the atoms that hold them, with the vacuum along +z. The slab is periodic in its plane, so two bonded atoms may be printed a cell apart. The minima and saddles are r²SCAN+rVV10's.", "the path's start": "Ga1 3.66 0.02 16.49; Ga3 0.90 1.57 16.48; Ga6 3.66 3.11 16.23; N13 1.83 0.00 15.76; N15 -0.92 1.56 15.74; N16 4.63 1.57 15.70; N17 1.82 3.17 15.76; N20 4.59 4.74 15.81; H125 0.82 1.64 18.03; Si126 3.61 1.00 18.71; H127 4.83 1.02 19.55; H128 3.56 2.49 18.16; H129 2.43 0.90 19.60", "the saddle": "Ga1 3.68 -0.01 16.50; Ga3 0.89 1.57 16.50; Ga6 3.67 3.14 16.19; N13 1.83 0.00 15.78; N15 -0.94 1.56 15.74; N16 4.62 1.58 15.73; N17 1.82 3.17 15.76; N20 4.60 4.76 15.78; H125 1.99 1.46 18.36; Si126 3.20 2.05 19.09; H127 4.33 1.31 19.69; H128 3.81 3.03 18.06; H129 2.63 3.01 20.08", "the path's end": "Ga1 3.63 0.01 16.51; Ga3 0.96 1.55 16.52; Ga6 3.66 3.16 16.17; N13 1.81 -0.03 15.74; N15 -0.90 1.57 15.78; N16 4.61 1.59 15.76; N17 1.82 3.18 15.75; N20 4.60 4.77 15.76; H125 2.09 2.55 19.64; Si126 3.47 3.07 19.52; H127 4.50 2.11 19.94; H128 3.72 3.30 18.03; H129 3.64 4.41 20.12"}, "notes_on_the_results": {"doubts": ["As relaxed, the path's start differs from the surface as it was built and described: it has gained 1 Ga–Si bond and has lost 1 Ga–Si bond.", "At the path's start Ga6–Si126 parted already. No saddle was located for that, and one may lie higher."]}, "run_times": ["relaxations with the learned potential PET-MAD and D3(BJ) (129 atoms): 32 s on 8 vCPUs (AMD EPYC).", "search for the step's paths with the learned potential PET-MAD and D3(BJ), 2 runs (129 atoms): 547 to 2,097 s each on 16 vCPUs (AMD EPYC).", "r²SCAN+rVV10 relaxation in our DFT code, with the learned potential PET-MAD choosing the steps, 5 runs (124 to 129 atoms): 136 to 667 s each on 16 vCPUs (AMD EPYC).", "r²SCAN+rVV10 single point in our DFT code, with a search for lower electronic states, 9 runs (124 to 129 atoms): 257 to 761 s each on 16 vCPUs (AMD EPYC, Intel Xeon).", "r²SCAN+rVV10 search for saddles and their ends in our DFT code, with the learned potential PET-MAD choosing the steps, 2 runs (129 atoms): 9,466 to 24,891 s each on 16 vCPUs (Intel Xeon).", "search for the lowest product with the learned potential PET-MAD and D3(BJ) (129 atoms): 169 s on 16 vCPUs (AMD EPYC).", "r²SCAN+rVV10 relaxation of a molecule in our DFT code, with the learned potential PET-MAD choosing the steps, 2 runs (5 atoms): 25 to 48 s each on 8 vCPUs (Intel Xeon).", "r²SCAN+rVV10 single point of a molecule in our DFT code, with a search for lower electronic states, 2 runs (5 atoms): 41 to 85 s each on 8 vCPUs (Intel Xeon).", "rev-vdW-DF2 single point of a molecule in our DFT code, with a search for lower electronic states, 2 runs (5 atoms): 19 to 32 s each on 8 vCPUs (AMD EPYC 9755, Intel Xeon).", "RPBE single point of a molecule in our DFT code, with a search for lower electronic states, 2 runs (5 atoms): 13 to 18 s each on 8 vCPUs (Intel Xeon).", "HSE06-D3(BJ) single point of a molecule in our DFT code, with a search for lower electronic states, 2 runs (5 atoms): 23 to 35 s each on 8 vCPUs (AMD EPYC 9755, Intel Xeon).", "ωB97M-V single point of a molecule in our DFT code, with a search for lower electronic states (5 atoms): 126 s on 8 vCPUs (Intel Xeon).", "rev-vdW-DF2 single point in our DFT code, with a search for lower electronic states, 2 runs (124 to 129 atoms): 201 to 211 s each on 16 vCPUs (AMD EPYC, Intel Xeon).", "RPBE single point in our DFT code, with a search for lower electronic states, 2 runs (124 to 129 atoms): 339 to 386 s each on 16 vCPUs (Intel Xeon).", "HSE06-D3(BJ) single point in our DFT code, with a search for lower electronic states, 2 runs (124 to 129 atoms): 26 s each on one H100.", "ωB97M-V single point in our DFT code, with a search for lower electronic states, 2 runs (124 to 129 atoms): 64 to 85 s each on one H100.", "r²SCAN+rVV10 force constants by finite differences in our DFT code, 5 runs (124 to 129 atoms): 2,530 to 8,448 s each on 16 vCPUs (AMD EPYC, Intel Xeon).", "r²SCAN+rVV10 force constants by finite differences in our DFT code, 2 runs (5 atoms): 115 to 184 s each on 8 vCPUs (AMD EPYC 9755, Intel Xeon).", "rev-vdW-DF2 single points on 3 structures in our DFT code, with a search for lower electronic states (129 atoms): 1,118 s on 16 vCPUs (Intel Xeon).", "RPBE single points on 3 structures in our DFT code, with a search for lower electronic states (129 atoms): 996 s on 16 vCPUs (Intel Xeon).", "HSE06-D3(BJ) single points on 3 structures in our DFT code, with a search for lower electronic states (129 atoms): 91 s on one H100."]}